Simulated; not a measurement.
{"formula": "Rh3BiH", "space_group": "Pm-3m", "property": "optical response and colour of a metal", "method": {"name": "r²SCAN", "program": "dft", "known_error": "In our tests on 21 metals, its reflectance near 633 nm missed the measured one by 4 percentage points in the median, but by 19 to 28 in copper, TiN and AuAl₂, and in an earlier test by 38 in VN."}, "notes": ["The spectrum is that of independent particles, without local fields or spin–orbit coupling. The free electrons' damping isn't calculated, but taken as 0.1 eV. The transitions between bands are smeared by 0.1 eV, and their lifetimes, which would smooth peaks and dips, are left out.", "A reflectance is a flat surface's at normal incidence, and the colour is that of its mirror reflection in daylight. They and ε are means over polarisations. The film is free-standing and has that mean ε, and the sunlight is AM1.5G. The sphere is far smaller than the wavelength, and a value for a range is a mean over photon energy.", "The lowest plasmon is taken as the first energy at which ε₁ rises through zero with an ε₂ under 2, or under 5 if that zero is sharp. The strongest peak of energy loss can lie far higher. Over 8 eV ε₁ often grazes zero, so the plasmon can be many eV wide, and another zero could have counted. Its energy hasn't been tested against measurement."], "structure": {"cell": {"a": 4.041}, "sites": [["Rh", "3c", 0, 0.5, 0.5], ["Bi", "1a", 0, 0, 0], ["H", "1b", 0.5, 0.5, 0.5]], "relaxed_in": "r²SCAN", "starting_structure": "a calculated one from the Open Quantum Materials Database"}, "values": {"unscreened_plasma_energy_of_free_electrons_eV": 3.38, "lowest_plasmon_eV": 17.12, "interband_onset_eV": null, "reflectance_percent": {"450 nm": 67, "550 nm": 73, "633 nm": 68, "650 nm": 67}, "permittivity_at_633_nm": {"ε1": 23, "ε2": 69}, "interband_ε2": {"0.5 eV": 6.2, "0.75 eV": 19, "1 eV": 18, "1.25 eV": 23, "1.5 eV": 24, "2 eV": 71, "3 eV": 18, "5 eV": 7.7}, "colour_CIELAB": {"L*": 88, "a*": -3, "b*": 4, "C*": 5}, "sunlight_absorbed_by_an_opaque_piece_percent": 39, "daylight_through_a_10_nm_film_percent": 7, "absorption_of_a_small_sphere_in_water_um2_per_um3": {"400 to 700 nm": 8.2, "700 to 1350 nm": 1.8}, "mean_interband_ε2_from_800_to_2500_nm": 19}, "ground_state": {"method": "r²SCAN", "program": "dft", "energy_above_hull_meV_per_atom": 0, "magnetic_order": "none"}, "notes_on_the_results": {"notes": ["The mean ε₁ first rises through zero at 0.48 eV, but with an ε₂ of 15 that is too damped to count as a plasmon. The lowest zero that is sharp, or has little loss, is the plasmon at 17.12 eV.", "Up to 8 eV, the mean ε₂ of the transitions between bands has local peaks of 71 at 2.0 eV and 8.0 at 6.5 eV. It is already over 1 at 0.3 eV, the lowest energy that is looked at, so no onset is given. A clear window, in which it stays under 1 just above the plasmon, is looked for only where the plasmon lies under 5 eV.", "The absorption of a small sphere of it in water has no strong, clear peak between 0.5 and 5 eV, but rises to 65 μm² per μm³ by 5 eV. The sphere's plasmon needs ε₁ near −3.5 and a small ε₂."]}, "run_times": {"this_property": ["r²SCAN single point with independent-particle optics (5 atoms, 11×11×11 k-mesh, 71 bands, k·p interpolation between the k-points): 16 s on 4 vCPUs (AMD EPYC)."]}}